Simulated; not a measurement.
{"material": "amorphous SiO₂/largely crystalline HfO₂ with an oxide layer of 75% Zr and 25% Mg", "family": "dipole layers between amorphous silica and largely crystalline hafnia", "design": {"dopant": "Mg", "codopant": "Zr", "share": 75}, "added_cations_1e14_per_cm2": {"Mg": 1.81, "Zr": 5.44}, "method": "Learned potentials made this structure. NEP89 quenched the two films, and PET-MAD relaxed them, and then, with every mass set to 25 u, melted the middle of the stack at 5000 K, held it at 3200 K for 4.5 ps, cooled it to 1400 K in 9 ps and then to 100 K, and relaxed it. r²SCAN at 500 eV (PAW, Γ point, dipole correction) then relaxed it for up to 12 steps, towards 0.12 eV/Å. Atoms tagged 0 stayed where the potentials put them, and those tagged 2 moved as one body. The undoped stacks' and crystalline oxides' values were calculated beforehand in the DFT code, with the same PAW files. A threshold shift is the vacuum step of a blank, which is the same stack with a layer of HfO₂, less this stack's.", "check_against_measurements": "This method missed its check: for six elements, differences between mean shifts were 0.32 V off, where 0.25 was allowed and predicting no change gives 0.44. That supports a large change's direction, and not its size. The other quantities are unchecked. No measured shift was compared for Zr.", "limits": "There is no silicon channel, gate metal or fixed charge, and the layer was put at the interface by hand. The potentials have no explicit long-range electrostatics. PET-MAD's energies favour large dipoles more than r²SCAN's do, so it probably exaggerates differences between layers. The slab's free faces can set its gap. The melt's height is fixed by an assumed volume for each oxide, which the added thickness mostly repeats.", "note": "This is one small glass. Its step scatters from glass to glass by 0.6 to 1.2 V, depending on the layer, so only the mean of many is a prediction. A state's shares are as the DFT code divides it among the atoms, and another division would give other shares.", "zero_of_the_shifts": "The blank only adds HfO₂ to HfO₂, which should shift nothing, yet its vacuum step lies 0.26 ± 0.05 V from that of the stack with no layer, for an unknown cause. So the zero of these shifts is unsure by about that much, and those from the blank were mostly more negative than the measured ones. This layer's mean shift is negative from the blank and positive from the stack with no layer, so the calculation doesn't show which way it moves a threshold.", "threshold_shift_of_all_cells_V": {"mean": -0.092, "standard_error": 0.061, "cells": 128, "mean_from_the_stack_with_no_layer": 0.173}, "r2SCAN": {"vacuum_step_hafnia_less_silica_eV": -1.858, "slab_gap_eV": 3.788, "highest_filled_state_shares": {"Si": 0.04, "O": 0.94, "Hf": 0.0, "Zr": 0.0, "Mg": 0.01}, "lowest_empty_state_shares": {"Si": 0.0, "O": 0.39, "Hf": 0.57, "Zr": 0.04, "Mg": 0.0}, "threshold_shift_V": 1.007, "largest_force_left_eV_per_angstrom": 0.06, "dopants": {"Mg": {"effective_coordination_number": 4.08, "oxygen_bond_angstrom": 1.992, "share_of_its_oxygens_on_Si": 0.44, "share_of_its_oxygens_on_Hf": 0.44}, "Zr": {"effective_coordination_number": 5.35, "oxygen_bond_angstrom": 2.093, "share_of_its_oxygens_on_Si": 0.24, "share_of_its_oxygens_on_Hf": 0.56}}, "Si_O_Si_bridges": 44, "oxygens_on_one_Si": 8, "O_O_bonds": 0}, "structure_from_the_learned_potentials": {"cell_angstrom": [10.5, 10.5, 29.0], "elements": "Si O Si O O O O O O Si O O O O Si Si O Si O Si O O O O Si O Si Si O O Si O O Si Si Si O O O Si O Si O O O Si Si Si Si O O O O O O O O O O O Si Si O O Si O O Si O O O O O O O Hf Hf O O Hf O O O Hf O O Hf O Hf O O Hf O Hf O O Hf Hf O O Hf O O Hf O O O O Hf Hf Hf O O O O O Hf O Hf O O O O O O O O Hf Hf O O O Hf Hf Hf O O O O O O Hf Hf O Zr O Zr O O Zr O O Zr O O O O O Mg Zr O O Zr O Mg O", "tags": "0001010000110101000111100111100111110110010100100001100100011101111000111121211111212121212121111122121121212222111221222221121112212212122212221111111111111111111111", "positions_angstrom": [[9.522, 5.212, 6.509], [1.116, 10.161, 7.72], [8.882, 2.516, 6.502], [2.196, 9.354, 11.615], [2.77, 6.05, 5.677], [8.317, 3.111, 12.53], [8.828, 3.955, 5.726], [6.67, 3.954, 9.075], [2.35, 8.626, 5.795], [1.227, 9.735, 6.13], [0.372, 9.625, 13.223], [9.041, 5.655, 12.429], [7.623, 1.512, 6.235], [4.273, 8.405, 10.118], [9.323, 7.994, 6.449], [3.411, 4.428, 9.249], [2.025, 3.406, 5.414], [4.542, 7.228, 8.96], [2.175, 1.933, 7.465], [3.5, 9.772, 10.689], [8.633, 1.39, 10.486], [0.837, 1.851, 9.658], [2.326, 2.057, 11.793], [5.944, 7.46, 8.141], [6.15, 8.318, 6.761], [4.379, 10.489, 11.857], [8.109, 6.851, 11.79], [9.79, 7.96, 9.603], [2.915, 0.193, 9.472], [8.635, 5.38, 7.877], [1.447, 2.0, 6.008], [7.186, 9.702, 10.692], [6.291, 2.173, 11.058], [7.403, 9.486, 12.31], [9.302, 4.198, 11.777], [1.42, 2.897, 10.842], [1.71, 0.561, 5.287], [4.299, 3.124, 9.588], [6.562, 6.547, 12.136], [3.375, 7.465, 6.245], [9.518, 6.581, 5.667], [7.713, 1.802, 11.773], [7.717, 8.217, 6.341], [4.287, 5.77, 9.617], [3.365, 7.484, 7.87], [2.111, 4.739, 6.391], [1.888, 6.216, 14.047], [8.258, 4.146, 8.852], [6.875, 0.624, 7.402], [3.033, 4.495, 7.686], [9.944, 7.774, 7.955], [6.935, 1.025, 17.908], [0.267, 3.579, 11.817], [5.924, 9.937, 6.854], [8.842, 2.826, 8.1], [9.693, 9.558, 9.913], [4.935, 7.755, 5.79], [0.576, 4.932, 6.889], [10.242, 9.147, 5.761], [0.473, 7.702, 10.699], [8.374, 10.438, 9.821], [5.82, 2.653, 9.556], [5.98, 1.523, 8.394], [8.508, 7.115, 10.204], [0.933, 8.464, 12.112], [8.952, 4.357, 10.241], [8.513, 8.295, 12.505], [1.67, 0.915, 8.617], [10.326, 1.927, 6.131], [8.086, 10.448, 8.247], [2.071, 4.218, 10.115], [1.092, 7.162, 13.02], [3.0, 0.997, 18.168], [6.484, 3.604, 17.715], [1.478, 4.569, 23.708], [1.536, 10.02, 18.542], [8.483, 6.014, 22.178], [0.151, 1.686, 14.18], [3.501, 3.584, 17.795], [10.387, 7.266, 19.502], [1.418, 0.045, 16.305], [1.498, 0.956, 20.106], [6.726, 2.178, 21.702], [10.238, 2.135, 19.641], [1.471, 2.126, 23.646], [8.514, 6.166, 20.017], [3.226, 3.421, 23.285], [1.938, 7.08, 15.467], [6.728, 3.428, 23.289], [1.268, 3.379, 19.49], [4.981, 9.82, 23.705], [3.066, 2.584, 19.557], [10.224, 7.421, 21.687], [3.012, 7.425, 19.55], [5.229, 6.804, 15.358], [8.804, 8.588, 19.249], [4.991, 0.028, 17.951], [2.805, 1.803, 16.297], [6.731, 10.148, 21.892], [8.483, 9.826, 23.703], [6.71, 2.324, 19.577], [3.231, 4.892, 21.893], [1.531, 6.136, 20.032], [6.943, 7.463, 19.548], [10.227, 10.147, 21.881], [4.979, 3.668, 19.913], [3.225, 2.171, 21.697], [3.669, 6.474, 17.779], [4.981, 0.763, 22.183], [10.23, 8.675, 23.271], [1.478, 0.76, 22.17], [10.219, 2.175, 21.691], [6.454, 9.084, 18.43], [5.086, 1.019, 19.88], [6.741, 6.118, 18.046], [8.479, 2.133, 23.654], [4.981, 6.011, 22.182], [1.472, 8.772, 20.146], [3.232, 8.674, 23.275], [6.741, 7.426, 21.696], [3.234, 7.42, 21.692], [3.232, 10.144, 21.884], [4.975, 4.572, 23.713], [1.057, 8.08, 17.96], [4.98, 6.514, 19.984], [1.48, 7.378, 23.64], [3.778, 8.586, 14.066], [10.418, 3.416, 15.102], [8.327, 4.85, 17.871], [8.49, 7.382, 23.653], [6.73, 4.899, 21.899], [8.65, 3.416, 19.205], [8.478, 0.767, 22.176], [1.48, 6.006, 22.174], [4.922, 4.913, 18.329], [4.973, 2.129, 23.659], [8.339, 1.038, 20.086], [4.986, 7.379, 23.651], [8.48, 4.576, 23.71], [10.229, 4.893, 21.889], [1.178, 2.945, 16.436], [6.736, 8.676, 23.281], [10.226, 3.422, 23.281], [1.481, 9.82, 23.696], [10.249, 10.392, 15.138], [8.616, 3.766, 16.083], [8.449, 10.04, 17.871], [6.166, 9.031, 13.234], [3.355, 5.911, 13.439], [4.717, 0.008, 13.89], [7.854, 0.497, 12.764], [0.891, 4.971, 14.396], [3.787, 7.894, 16.175], [8.575, 0.841, 15.979], [6.086, 1.477, 14.42], [9.848, 6.106, 17.704], [3.53, 9.038, 18.334], [4.777, 9.687, 16.093], [0.219, 7.318, 16.445], [6.897, 2.096, 16.071], [3.076, 1.1, 14.435], [10.199, 0.519, 18.327], [5.009, 7.108, 13.43], [4.883, 1.679, 16.668], [1.674, 0.804, 12.994], [9.433, 8.922, 16.333]]}, "structure_after_r2SCAN": {"cell_angstrom": [10.5, 10.5, 29.0], "elements": "Si O Si O O O O O O Si O O O O Si Si O Si O Si O O O O Si O Si Si O O Si O O Si Si Si O O O Si O Si O O O Si Si Si Si O O O O O O O O O O O Si Si O O Si O O Si O O O O O O O Hf Hf O O Hf O O O Hf O O Hf O Hf O O Hf O Hf O O Hf Hf O O Hf O O Hf O O O O Hf Hf Hf O O O O O Hf O Hf O O O O O O O O Hf Hf O O O Hf Hf Hf O O O O O O Hf Hf O Zr O Zr O O Zr O O Zr O O O O O Mg Zr O O Zr O Mg O", "tags": "0001010000110101000111100111100111110110010100100001100100011101111000111121211111212121212121111122121121212222111221222221121112212212122212221111111111111111111111", "positions_angstrom": [[9.522, 5.212, 6.509], [1.116, 10.161, 7.72], [8.882, 2.516, 6.502], [2.268, 9.344, 11.522], [2.77, 6.05, 5.677], [8.357, 2.997, 12.546], [8.828, 3.955, 5.726], [6.67, 3.954, 9.075], [2.35, 8.626, 5.795], [1.227, 9.735, 6.13], [0.474, 9.239, 13.107], [9.128, 5.552, 12.437], [7.623, 1.512, 6.235], [4.319, 8.383, 10.105], [9.323, 7.994, 6.449], [3.406, 4.42, 9.252], [2.025, 3.406, 5.414], [4.542, 7.228, 8.96], [2.175, 1.933, 7.465], [3.576, 9.774, 10.604], [8.633, 1.35, 10.456], [0.832, 1.813, 9.67], [2.394, 2.013, 11.756], [5.944, 7.46, 8.141], [6.15, 8.318, 6.761], [4.485, 10.456, 11.741], [8.23, 6.723, 11.708], [9.88, 7.94, 9.566], [2.96, 0.198, 9.412], [8.635, 5.38, 7.877], [1.447, 2.0, 6.008], [7.244, 9.578, 10.602], [6.32, 2.138, 11.05], [7.498, 9.335, 12.202], [9.317, 4.091, 11.77], [1.453, 2.846, 10.838], [1.71, 0.561, 5.287], [4.311, 3.129, 9.593], [6.679, 6.36, 11.871], [3.375, 7.465, 6.245], [9.518, 6.581, 5.667], [7.721, 1.697, 11.772], [7.717, 8.217, 6.341], [4.262, 5.776, 9.63], [3.365, 7.484, 7.87], [2.111, 4.739, 6.391], [2.064, 5.873, 13.727], [8.258, 4.146, 8.852], [6.875, 0.624, 7.402], [3.033, 4.495, 7.686], [9.944, 7.774, 7.955], [7.057, 0.602, 17.556], [0.272, 3.446, 11.837], [5.924, 9.937, 6.854], [8.842, 2.826, 8.1], [9.752, 9.525, 9.929], [4.935, 7.755, 5.79], [0.576, 4.932, 6.889], [10.242, 9.147, 5.761], [0.673, 7.646, 10.483], [8.422, 10.392, 9.798], [5.832, 2.646, 9.563], [5.98, 1.523, 8.394], [8.675, 7.018, 10.162], [1.131, 8.248, 11.947], [8.963, 4.289, 10.248], [8.589, 8.148, 12.45], [1.67, 0.915, 8.617], [10.326, 1.927, 6.131], [8.086, 10.448, 8.247], [2.056, 4.188, 10.112], [1.358, 6.844, 12.659], [3.202, 0.555, 17.812], [6.665, 3.176, 17.351], [1.674, 4.011, 23.277], [1.73, 9.548, 18.121], [8.679, 5.456, 21.747], [0.249, 1.308, 13.903], [3.669, 3.13, 17.403], [10.581, 6.776, 19.069], [1.643, -0.364, 15.995], [1.68, 0.439, 19.695], [6.922, 1.62, 21.271], [10.446, 1.652, 19.219], [1.667, 1.567, 23.214], [8.692, 5.616, 19.57], [3.422, 2.863, 22.854], [2.12, 6.743, 15.128], [6.924, 2.87, 22.858], [1.481, 2.879, 19.132], [5.177, 9.261, 23.274], [3.284, 2.102, 19.2], [10.421, 6.863, 21.256], [3.178, 6.933, 19.128], [5.366, 6.471, 14.973], [8.967, 8.077, 18.887], [5.159, -0.401, 17.568], [2.947, 1.514, 16.026], [6.927, 9.59, 21.46], [8.68, 9.268, 23.272], [6.894, 1.863, 19.186], [3.427, 4.334, 21.462], [1.718, 5.631, 19.605], [7.135, 6.992, 19.134], [10.423, 9.589, 21.45], [5.166, 3.186, 19.51], [3.422, 1.613, 21.266], [3.849, 6.013, 17.371], [5.177, 0.204, 21.752], [10.427, 8.117, 22.84], [1.674, 0.201, 21.739], [10.416, 1.617, 21.26], [6.615, 8.644, 18.104], [5.256, 0.539, 19.512], [6.917, 5.687, 17.619], [8.675, 1.575, 23.223], [5.177, 5.452, 21.75], [1.654, 8.264, 19.737], [3.428, 8.115, 22.844], [6.937, 6.868, 21.265], [3.43, 6.861, 21.261], [3.429, 9.586, 21.453], [5.171, 4.013, 23.282], [1.25, 7.591, 17.554], [5.163, 5.982, 19.57], [1.676, 6.82, 23.209], [3.846, 8.286, 13.753], [10.555, 3.075, 14.727], [8.511, 4.416, 17.546], [8.686, 6.824, 23.222], [6.926, 4.34, 21.468], [8.824, 2.898, 18.826], [8.675, 0.208, 21.745], [1.676, 5.447, 21.743], [5.102, 4.476, 17.931], [5.17, 1.57, 23.227], [8.531, 0.472, 19.633], [5.182, 6.821, 23.22], [8.676, 4.018, 23.278], [10.426, 4.334, 21.458], [1.255, 2.58, 16.112], [6.932, 8.118, 22.85], [10.422, 2.864, 22.85], [1.678, 9.261, 23.264], [10.404, 10.029, 14.923], [8.788, 3.342, 15.75], [8.585, 9.631, 17.599], [6.237, 8.84, 13.05], [3.519, 5.522, 13.131], [4.853, -0.202, 13.748], [7.998, 0.324, 12.653], [1.013, 4.702, 14.147], [3.933, 7.523, 15.823], [8.656, 0.399, 15.688], [6.222, 1.341, 14.033], [10.028, 5.643, 17.286], [3.708, 8.578, 17.925], [5.029, 9.265, 15.731], [0.348, 6.887, 16.021], [7.087, 1.739, 15.722], [3.177, 0.842, 14.182], [10.401, 0.075, 17.9], [5.079, 6.848, 13.076], [5.053, 1.233, 16.268], [1.791, 0.557, 12.763], [9.602, 8.519, 16.061]]}, "run_times": ["melt and quench of 2 cells with the learned potential PET-MAD, 64 runs (166 atoms): 2,265 to 5,915 s each on 4 vCPUs (AMD EPYC, Intel Xeon).", "r²SCAN relaxation, 128 runs (166 atoms): 116 to 1,186 s each on 16 vCPUs (AMD EPYC, Intel Xeon).", "HSE06 single point, 4 runs (166 atoms): 663 to 795 s each on 16 vCPUs (AMD EPYC, Intel Xeon)."]}